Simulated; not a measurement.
{"material": "amorphous SiO₂/largely crystalline HfO₂ with an oxide layer of 75% Sr and 25% Lu", "family": "dipole layers between amorphous silica and largely crystalline hafnia", "design": {"dopant": "Sr", "codopant": "Lu", "share": 25}, "added_cations_1e14_per_cm2": {"Lu": 1.81, "Sr": 5.44}, "method": "Learned potentials made this structure. NEP89 quenched the two films, and PET-MAD relaxed them, and then, with every mass set to 25 u, melted the middle of the stack at 5000 K, held it at 3200 K for 4.5 ps, cooled it to 1400 K in 9 ps and then to 100 K, and relaxed it. r²SCAN at 500 eV (PAW, Γ point, dipole correction) then relaxed it for up to 12 steps, towards 0.12 eV/Å. Atoms tagged 0 stayed where the potentials put them, and those tagged 2 moved as one body. The undoped stacks' and crystalline oxides' values were calculated beforehand in the DFT code, with the same PAW files. A threshold shift is the vacuum step of a blank, which is the same stack with a layer of HfO₂, less this stack's.", "check_against_measurements": "This method missed its check: for six elements, differences between mean shifts were 0.32 V off, where 0.25 was allowed and predicting no change gives 0.44. That supports a large change's direction, and not its size. The other quantities are unchecked. No measured shift was compared for Lu. Measured with Sr alone, in other stacks: the most negative of five caps of unknown dose (Kirsch et al., Applied Physics Letters, 2008), whose shifts were 0.25 to 0.6 V in size (Sivasubramani et al., VLSI Symposium 2007).", "limits": "There is no silicon channel, gate metal or fixed charge, and the layer was put at the interface by hand. The potentials have no explicit long-range electrostatics. PET-MAD's energies favour large dipoles more than r²SCAN's do, so it probably exaggerates differences between layers. The slab's free faces can set its gap. The melt's height is fixed by an assumed volume for each oxide, which the added thickness mostly repeats.", "note": "This is one small glass. Its step scatters from glass to glass by 0.6 to 1.2 V, depending on the layer, so only the mean of many is a prediction. A state's shares are as the DFT code divides it among the atoms, and another division would give other shares.", "zero_of_the_shifts": "The blank only adds HfO₂ to HfO₂, which should shift nothing, yet its vacuum step lies 0.26 ± 0.05 V from that of the stack with no layer, for an unknown cause. So the zero of these shifts is unsure by about that much, and those from the blank were mostly more negative than the measured ones.", "threshold_shift_of_all_cells_V": {"mean": -1.041, "standard_error": 0.085, "cells": 128, "mean_from_the_stack_with_no_layer": -0.776}, "r2SCAN": {"vacuum_step_hafnia_less_silica_eV": -0.768, "slab_gap_eV": 3.603, "highest_filled_state_shares": {"O": 0.96, "Si": 0.03, "Hf": 0.0, "Sr": 0.01, "Lu": 0.0}, "lowest_empty_state_shares": {"O": 0.57, "Si": 0.05, "Hf": 0.04, "Sr": 0.17, "Lu": 0.17}, "threshold_shift_V": -0.646, "largest_force_left_eV_per_angstrom": 0.097, "dopants": {"Lu": {"effective_coordination_number": 4.56, "oxygen_bond_angstrom": 2.145, "share_of_its_oxygens_on_Si": 0.7, "share_of_its_oxygens_on_Hf": 0.4}, "Sr": {"effective_coordination_number": 5.45, "oxygen_bond_angstrom": 2.583, "share_of_its_oxygens_on_Si": 0.53, "share_of_its_oxygens_on_Hf": 0.57}}, "Si_O_Si_bridges": 42, "oxygens_on_one_Si": 12, "O_O_bonds": 0}, "structure_from_the_learned_potentials": {"cell_angstrom": [10.5, 10.5, 29.0], "elements": "O O O O O Si Si O Si Si Si O Si Si O O O Si O Si Si O O Si Si Si O O O O O Si O O O O O O O O Si O O O Si O O O O O O O O Si O O O Si Si O Si Si Si O Si O Si O O O O O Hf O O O Hf O Hf O O O O O O O Hf O O O Hf Hf O O O O Hf O O O O O O Hf Hf O Hf O Hf O O Hf O O Hf Hf O O Hf O Hf O Hf O Hf O Hf O O Hf O Hf O O Hf O O O O O O O Hf Hf Sr Lu O O Sr Sr O O O Sr O Sr O O Lu Sr O", "tags": "10101100000011110010110100110001001100111010000101011100101101001011011021122222121211221221222121211111111222211122211221121112221212122121121111111111111111111", "positions_angstrom": [[9.457, 7.4, 10.31], [6.463, 9.793, 5.233], [8.217, 6.042, 12.256], [7.145, 3.904, 5.614], [6.643, 3.563, 14.094], [9.236, 0.804, 8.932], [5.062, 9.721, 6.071], [4.737, 3.018, 6.157], [2.286, 0.317, 6.151], [1.471, 7.931, 7.42], [6.609, 5.971, 8.506], [3.157, 4.156, 7.887], [1.826, 5.212, 12.196], [8.586, 6.087, 10.659], [1.157, 8.171, 9.023], [5.582, 6.709, 12.664], [5.326, 6.929, 8.132], [5.747, 4.28, 6.349], [3.114, 5.995, 13.061], [3.699, 2.698, 7.347], [0.067, 8.647, 10.162], [4.929, 2.444, 11.168], [3.79, 0.089, 5.515], [6.024, 2.608, 15.244], [8.681, 3.822, 6.182], [6.807, 9.943, 8.5], [9.697, 9.937, 9.611], [3.655, 8.432, 11.995], [4.597, 8.189, 5.961], [6.177, 4.528, 7.9], [0.676, 4.201, 8.526], [3.93, 1.867, 10.072], [8.748, 3.639, 7.802], [8.982, 10.395, 5.294], [0.57, 6.137, 12.48], [7.053, 6.062, 10.043], [1.889, 9.407, 6.862], [8.011, 6.479, 7.785], [9.784, 2.16, 9.731], [7.611, 0.854, 8.803], [2.161, 4.151, 9.25], [4.516, 2.015, 8.566], [5.272, 5.749, 16.479], [9.978, 0.842, 7.51], [9.97, 1.032, 5.894], [5.452, 10.163, 7.61], [8.366, 7.775, 5.471], [2.456, 2.654, 9.955], [2.732, 6.909, 7.167], [0.596, 9.186, 11.569], [0.962, 0.732, 5.286], [3.046, 0.3, 13.137], [3.448, 0.342, 10.551], [4.106, 7.293, 13.094], [9.45, 2.54, 5.535], [2.49, 1.681, 7.024], [7.806, 0.595, 11.701], [7.912, 9.303, 5.812], [6.926, 9.771, 11.496], [6.606, 9.275, 9.962], [9.066, 6.73, 6.526], [7.121, 7.019, 12.968], [4.341, 6.862, 6.822], [4.889, 5.607, 5.917], [3.828, 10.049, 11.963], [9.337, 5.275, 5.844], [9.737, 3.681, 9.069], [5.475, 10.283, 12.143], [0.046, 7.358, 6.856], [2.255, 5.165, 10.51], [9.241, 4.663, 10.246], [7.828, 9.237, 7.446], [9.604, 9.4, 22.227], [1.657, 6.108, 19.213], [7.559, 6.977, 14.518], [0.217, 0.65, 21.948], [6.936, 7.65, 23.318], [5.784, 2.4, 23.757], [4.345, 2.398, 22.238], [2.976, 9.392, 23.7], [1.252, 0.931, 17.784], [0.532, 5.9, 23.763], [3.822, 4.175, 18.042], [5.785, 5.903, 23.757], [4.488, 2.649, 15.806], [8.917, 0.458, 17.903], [6.936, 4.151, 23.323], [2.975, 5.895, 23.711], [4.103, 9.479, 20.126], [0.218, 4.148, 21.951], [9.601, 2.4, 22.23], [2.837, 7.727, 19.659], [2.939, 0.648, 21.752], [5.464, 4.148, 21.941], [2.976, 2.391, 23.716], [6.269, 3.911, 18.801], [9.603, 5.9, 22.226], [3.989, 2.397, 19.922], [0.532, 2.398, 23.767], [0.463, 5.959, 16.115], [9.061, 2.382, 19.853], [3.961, 0.555, 17.904], [9.349, 9.374, 20.117], [5.079, 2.433, 18.057], [0.04, 5.77, 18.006], [6.826, 2.457, 16.644], [8.11, 0.648, 16.066], [5.466, 7.646, 21.932], [4.347, 5.896, 22.237], [2.942, 7.636, 21.752], [8.223, 2.404, 23.695], [8.121, 7.627, 19.564], [6.908, 5.995, 19.886], [4.062, 5.884, 20.108], [1.684, 7.646, 23.337], [1.683, 4.145, 23.343], [8.192, 4.15, 21.738], [4.081, 7.81, 18.091], [5.354, 5.83, 18.492], [8.192, 0.654, 21.738], [6.933, 0.651, 23.321], [9.434, 5.826, 20.09], [2.535, 0.655, 19.453], [8.223, 9.401, 23.688], [2.533, 4.043, 19.575], [1.407, 2.346, 19.877], [8.055, 0.437, 19.713], [2.94, 4.138, 21.759], [0.533, 9.398, 23.764], [4.349, 9.396, 22.229], [1.153, 3.917, 17.923], [1.685, 0.646, 23.339], [9.518, 2.202, 16.127], [0.22, 7.651, 21.943], [8.049, 4.305, 19.648], [5.784, 9.4, 23.751], [8.224, 5.904, 23.69], [1.662, 9.276, 19.316], [8.194, 7.648, 21.736], [6.575, 7.581, 18.027], [6.298, 1.001, 18.907], [5.462, 0.65, 21.936], [10.39, 2.332, 18.028], [5.432, 9.491, 18.485], [2.984, 4.841, 15.74], [6.434, 1.977, 12.483], [6.866, 9.264, 19.862], [4.313, 7.988, 14.562], [10.094, 8.037, 13.428], [8.89, 4.49, 15.314], [6.22, 9.784, 16.562], [6.329, 1.133, 14.509], [9.256, 9.833, 15.276], [4.095, 0.063, 15.346], [9.053, 4.344, 17.879], [0.135, 9.323, 17.387], [9.378, 7.435, 18.016], [7.498, 8.52, 12.369], [6.053, 7.593, 15.905], [1.197, 1.483, 11.894], [1.703, 3.7, 12.745]]}, "structure_after_r2SCAN": {"cell_angstrom": [10.5, 10.5, 29.0], "elements": "O O O O O Si Si O Si Si Si O Si Si O O O Si O Si Si O O Si Si Si O O O O O Si O O O O O O O O Si O O O Si O O O O O O O O Si O O O Si Si O Si Si Si O Si O Si O O O O O Hf O O O Hf O Hf O O O O O O O Hf O O O Hf Hf O O O O Hf O O O O O O Hf Hf O Hf O Hf O O Hf O O Hf Hf O O Hf O Hf O Hf O Hf O Hf O O Hf O Hf O O Hf O O O O O O O Hf Hf Sr Lu O O Sr Sr O O O Sr O Sr O O Lu Sr O", "tags": "10101100000011110010110100110001001100111010000101011100101101001011011021122222121211221221222121211111111222211122211221121112221212122121121111111111111111111", "positions_angstrom": [[9.42, 7.372, 10.23], [6.463, 9.793, 5.233], [8.204, 5.989, 12.221], [7.145, 3.904, 5.614], [6.479, 3.603, 13.757], [9.249, 0.776, 8.939], [5.062, 9.721, 6.071], [4.737, 3.018, 6.157], [2.286, 0.317, 6.151], [1.471, 7.931, 7.42], [6.609, 5.971, 8.506], [3.157, 4.156, 7.887], [1.784, 5.124, 12.074], [8.611, 6.047, 10.634], [1.159, 8.152, 9.02], [5.507, 6.614, 12.502], [5.326, 6.929, 8.132], [5.747, 4.28, 6.349], [2.996, 6.005, 12.905], [3.699, 2.698, 7.347], [0.061, 8.591, 10.166], [4.709, 2.388, 11.148], [3.79, 0.089, 5.515], [5.862, 2.628, 14.899], [8.681, 3.822, 6.182], [6.807, 9.943, 8.5], [9.742, 9.928, 9.623], [3.64, 8.32, 11.631], [4.597, 8.189, 5.961], [6.177, 4.528, 7.9], [0.676, 4.201, 8.526], [3.803, 1.789, 9.996], [8.748, 3.639, 7.802], [8.982, 10.395, 5.294], [0.439, 5.94, 12.224], [7.061, 6.017, 10.037], [1.889, 9.407, 6.862], [8.011, 6.479, 7.785], [9.783, 2.14, 9.726], [7.619, 0.844, 8.812], [2.153, 4.097, 9.213], [4.516, 2.015, 8.566], [5.09, 5.668, 16.064], [9.978, 0.842, 7.51], [9.97, 1.032, 5.894], [5.452, 10.163, 7.61], [8.366, 7.775, 5.471], [2.34, 2.568, 9.866], [2.732, 6.909, 7.167], [0.57, 9.051, 11.598], [0.962, 0.732, 5.286], [2.91, 0.157, 12.851], [3.401, 0.224, 10.298], [4.025, 7.262, 12.821], [9.45, 2.54, 5.535], [2.49, 1.681, 7.024], [7.771, 0.516, 11.616], [7.912, 9.303, 5.812], [6.867, 9.709, 11.44], [6.605, 9.198, 9.904], [9.066, 6.73, 6.526], [7.038, 6.949, 12.848], [4.341, 6.862, 6.822], [4.889, 5.607, 5.917], [3.758, 9.939, 11.706], [9.337, 5.275, 5.844], [9.746, 3.654, 9.055], [5.386, 10.229, 11.974], [0.046, 7.358, 6.856], [2.318, 5.092, 10.457], [9.222, 4.606, 10.236], [7.828, 9.237, 7.446], [9.359, 9.375, 21.732], [1.428, 6.108, 18.692], [7.423, 6.874, 14.403], [-0.028, 0.625, 21.453], [6.691, 7.624, 22.823], [5.54, 2.374, 23.262], [4.1, 2.373, 21.743], [2.731, 9.366, 23.205], [1.046, 0.924, 17.275], [0.287, 5.875, 23.268], [3.604, 4.13, 17.595], [5.54, 5.878, 23.262], [4.313, 2.597, 15.391], [8.726, 0.523, 17.423], [6.692, 4.125, 22.828], [2.73, 5.869, 23.216], [3.88, 9.443, 19.652], [-0.027, 4.123, 21.456], [9.357, 2.375, 21.735], [2.624, 7.725, 19.145], [2.694, 0.623, 21.258], [5.22, 4.123, 21.447], [2.731, 2.365, 23.221], [6.047, 3.853, 18.414], [9.358, 5.875, 21.731], [3.738, 2.37, 19.463], [0.288, 2.372, 23.272], [0.195, 6.126, 15.607], [8.86, 2.368, 19.38], [3.748, 0.541, 17.458], [9.133, 9.353, 19.596], [4.866, 2.394, 17.643], [-0.196, 5.779, 17.498], [6.659, 2.478, 16.285], [7.932, 0.608, 15.575], [5.221, 7.621, 21.437], [4.103, 5.871, 21.742], [2.697, 7.611, 21.257], [7.979, 2.378, 23.2], [7.866, 7.6, 19.103], [6.703, 5.933, 19.436], [3.814, 5.883, 19.613], [1.44, 7.62, 22.842], [1.438, 4.12, 22.848], [7.948, 4.125, 21.244], [3.814, 7.869, 17.542], [5.145, 5.729, 18.076], [7.947, 0.629, 21.243], [6.688, 0.625, 22.826], [9.229, 5.797, 19.59], [2.298, 0.658, 18.977], [7.979, 9.375, 23.193], [2.276, 4.047, 19.08], [1.158, 2.362, 19.345], [7.852, 0.43, 19.23], [2.695, 4.112, 21.264], [0.289, 9.372, 23.27], [4.104, 9.371, 21.734], [0.939, 3.93, 17.349], [1.44, 0.621, 22.844], [9.326, 2.184, 15.557], [-0.024, 7.625, 21.448], [7.863, 4.266, 19.168], [5.54, 9.375, 23.256], [7.98, 5.878, 23.195], [1.443, 9.285, 18.884], [7.95, 7.622, 21.241], [6.279, 7.552, 17.675], [6.073, 0.982, 18.49], [5.218, 0.625, 21.441], [10.17, 2.319, 17.495], [5.216, 9.49, 18.068], [2.735, 4.669, 15.29], [6.41, 2.021, 12.194], [6.66, 9.264, 19.421], [4.164, 8.074, 14.218], [10.112, 7.769, 13.491], [8.595, 4.506, 14.89], [6.079, 9.778, 16.157], [6.229, 1.162, 14.162], [9.096, 9.766, 14.898], [3.96, 0.049, 14.992], [8.85, 4.316, 17.378], [-0.114, 9.303, 17.039], [9.083, 7.395, 17.531], [7.401, 8.451, 12.303], [5.805, 7.57, 15.593], [1.062, 1.397, 11.899], [1.762, 3.652, 12.743]]}, "run_times": ["melt and quench of 2 cells with the learned potential PET-MAD, 64 runs (161 atoms): 2,335 to 5,266 s each on 4 vCPUs (AMD EPYC, Intel Xeon).", "r²SCAN relaxation, 128 runs (161 atoms): 110 to 1,275 s each on 16 vCPUs (AMD EPYC, Intel Xeon).", "HSE06 single point, 4 runs (161 atoms): 382 to 676 s each on 16 vCPUs (AMD EPYC)."]}